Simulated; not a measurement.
{"formula": "CoAuSn4", "space_group": "P4/mmm", "property": "Bader charges", "method": {"name": "r²SCAN, with Bader's analysis of the density", "program": "our DFT code", "known_error": "In our tests on over 100 crystals, our DFT code's and VASP's mean charges of an element differed by 0.01 e in the median, and by about 0.3 e at most, in perchlorates, where our DFT code's match a calculation with all the electrons."}, "notes": ["A Bader charge is not an oxidation state: in a salt it's usually smaller, and in an alloy it also counts how the atoms share the space.", "Our own script averages the atoms' charges, and gives any maximum of the density on a bond between two like atoms of a non-metal or metalloid to those atoms.", "Electrons between the atoms, as in an electride, count as an atom's unless the density has a maximum there.", "The values leave out spin–orbit coupling.", "The remaining notes are on the crystal's structure and ground state.", "r²SCAN puts the magnetic metals Cr, Fe and Co too low in energy beside many of their compounds, so one that has been made can seem unstable, most of all where that element is among its competing phases. r²SCAN puts grey tin, the reference for Sn, about 0.1 eV per atom too far below white tin, the metal (against the real difference in Mehl et al., arXiv:2010.07168). So a metal's formation energy can be about 0.1 eV too high for each Sn atom, as our fit to measured intermetallics also finds, with a wide scatter. That changes its energy above the hull only where elemental Sn is a competing phase."], "caution": "The crystal's structure or ground state is in some doubt; see the notes after the results.", "values": {"mean_charges_e": {"Co": -0.41, "Au": -1.01, "Sn": 0.35}, "mean_basin_volumes_Å3": {"Co": 15.4, "Au": 25.0, "Sn": 23.3}}, "structure": {"cell": {"a": 4.497, "c": 6.604}, "sites": [["Co", "1a", 0, 0, 0], ["Au", "1d", 0.5, 0.5, 0.5], ["Sn", "4i", 0, 0.5, 0.2306]], "relaxed_in": "r²SCAN", "starting_structure": "a calculated one from the Alexandria database"}, "ground_state": {"method": "r²SCAN", "program": "our DFT code", "energy_above_hull_meV_per_atom": 69, "magnetic_order": "ferromagnetic", "kind_of_order_is_decided_in_this_method": false}, "notes_on_the_results": {"notes": ["The remaining notes are on the crystal's structure and ground state.", "The magnetic order is undecided, since the lowest states are too close to rank with confidence. DFT often gives a metal weak moments that the real one lacks, so this one's may not be real."]}, "run_times": {"this_property": ["Our DFT code, r²SCAN single point with Bader charges (6 atoms, 800 k-points, spin-polarised): 2.2 min on 4 vCPUs (AMD EPYC)."]}}